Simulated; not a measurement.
{"formula": "C15H12N4OS", "space_group": "P-1", "property": "band gap", "method": {"name": "HSE06, without phonons or spin–orbit coupling, but for the values that name the coupling", "program": "dft", "known_error": ""}, "notes": ["Coordinates of k are in the reciprocal axes of the conventional cell."], "structure": {"cell": {"a": 7.039, "b": 7.278, "c": 13.865, "alpha": 75.19, "beta": 78.63, "gamma": 64.75}, "sites": [["C", "2i", 0.1666, 0.2651, 0.177], ["C", "2i", 0.2016, 0.0125, 0.342], ["C", "2i", 0.2203, 0.8991, 0.439], ["C", "2i", 0.2407, 0.0077, 0.0754], ["C", "2i", 0.2431, 0.9184, 0.2593], ["C", "2i", 0.2473, 0.2224, 0.6021], ["C", "2i", 0.2476, 0.1215, 0.809], ["C", "2i", 0.2507, 0.0512, 0.9123], ["C", "2i", 0.2816, 0.6863, 0.454], ["C", "2i", 0.2815, 0.9741, 0.7531], ["C", "2i", 0.2855, 0.8453, 0.9596], ["C", "2i", 0.3094, 0.7043, 0.2747], ["C", "2i", 0.3157, 0.7677, 0.7991], ["C", "2i", 0.3197, 0.7008, 0.9017], ["C", "2i", 0.3291, 0.5908, 0.3723], ["H", "2i", 0.085, 0.325, 0.6222], ["H", "2i", 0.126, 0.5491, 0.1223], ["H", "2i", 0.1898, 0.9731, 0.5021], ["H", "2i", 0.1855, 0.3032, 0.9894], ["H", "2i", 0.2233, 0.2803, 0.775], ["H", "2i", 0.2717, 0.2231, 0.5219], ["H", "2i", 0.2977, 0.596, 0.5295], ["H", "2i", 0.3387, 0.6624, 0.7509], ["H", "2i", 0.3454, 0.6302, 0.2113], ["H", "2i", 0.3501, 0.5409, 0.9364], ["H", "2i", 0.3578, 0.2748, 0.6202], ["H", "2i", 0.3838, 0.4239, 0.3837], ["O", "2i", 0.2874, 0.0146, 0.6511], ["N", "2i", 0.1476, 0.4152, 0.1029], ["N", "2i", 0.2169, 0.0613, 0.168], ["N", "2i", 0.2242, 0.1513, 0.9886], ["N", "2i", 0.2779, 0.8223, 0.0623], ["S", "2i", 0.1323, 0.2776, 0.3052]], "relaxed_in": "r²SCAN+rVV10", "starting_structure": "a measured one from the Crystallography Open Database"}, "values": {"band_gap_eV": 3.56, "gap_type": "indirect, but nearly direct", "valence_top_at": "zone-boundary point k = (0, 0, 0.5)", "conduction_bottom_at": "Γ", "least_direct_gap_eV": 3.58, "least_direct_gap_at": "Γ", "band_gap_with_spin_orbit_eV": 3.56}, "ground_state": {"method": "r²SCAN+rVV10", "program": "dft", "energy_above_hull_meV_per_atom": 222, "band_gap_eV": 2.85, "magnetic_order": "none"}, "notes_on_the_results": {"notes": ["At their nearest, the two edges' k-points lie 0.24 Å⁻¹ apart.", "Spin–orbit coupling doesn't change the gap in r²SCAN on this structure, and so is taken not to change HSE06's.", "The remaining notes are on the crystal's structure and ground state.", "Its volume ends 6% smaller than in the measured structure from which it began. The calculation leaves out thermal and zero-point expansion."]}, "run_times": {"this_property": ["HSE06 single point with band energies (66 atoms, 18 k-points, bands at 6 k-points): 98 s on 32 vCPUs (Intel Xeon).", "r²SCAN single point, 2 runs (66 atoms): 17 s (18 k-points) and 41 s (80 k-points) on 16 vCPUs (Intel Xeon).", "r²SCAN single point with band energies, 2 runs (66 atoms, 18 k-points): 24 s (bands at 22 k-points) and 36 s (bands at 52 k-points) on 16 vCPUs (Intel Xeon).", "r²SCAN+SOC single point with band energies (66 atoms, 18 k-points, with a search for the band edges over many further k-points): 49 s on 16 vCPUs (Intel Xeon).", "Together these used 97 vCPU-minutes.", "Of these, the runs added for a study of the band edges with spin–orbit coupling (methods run: r²SCAN, r²SCAN+SOC) used 45 vCPU-minutes.", "A calculation may also rest on runs that weren't added for it."]}}